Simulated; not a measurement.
{"fragment": "Ru(CH2)", "formula": "RuCH2", "face": "Ru(0001)", "about": "Part of a network of reactions for the thermal atomic layer deposition of Ru on itself. The slab was cut from the crystal at rev-vdW-DF2's lattice (a = 2.711, c = 4.276 Å), and is 6.4 Å thick, with its lowest 50% of atoms held. In rev-vdW-DF2's tests of this slab with Cl, CO and an adatom, a finer k-mesh than the energies' moved an energy of adsorption by up to 0.01 eV (0.5%), a wider cell (where the site was the same) by 0.01 eV (0.6%), and more held layers by 0.07 eV (3.3%), where the percentages are of those energies' mean size.", "method": "Plane-wave PAW DFT. rev-vdW-DF2 made the structures and vibrations, from starts that learned potentials proposed, and r²SCAN+rVV10, optB88-vdW and RPBE are single points on those structures. optB88-vdW is close kin to rev-vdW-DF2, so their agreement shows little, and RPBE has no dispersion, so it binds large fragments too weakly. A star marks what is adsorbed. Each fragment is alone in its cell on a clean face, where a film that grows is crowded and rough. Energies are electronic, with no zero-point energy unless they say so. The slab is Ru64, with its lowest 32 atoms held, in a cell of 1.02 nm² by 22.5 Å, with a dipole correction. Its k-mesh is 2×2 shifted for structures and 3×3 shifted for energies, which are extrapolated from a Gaussian smearing of 0.2 eV. Each energy had a search for lower electronic states. rev-vdW-DF2's also tested for a magnet, and the other methods have spin only where it found one. Free molecules and solids were relaxed in rev-vdW-DF2 too, in cells and meshes of their own, and each method has one cutoff for them and the slab. Atoms count as bonded within 1.22 times the sum of their covalent radii plus 0.1 Å, and hollows of different stacking aren't told apart. Wavenumbers are with the slab held still, so by the reduced mass the stretch of a bond to one of its atoms is too low, by up to about half where that atom is much the lighter.", "search": "The learned potential PET-MAD relaxed 40 starts, which were made by docking it at random sites. It then tried 16 changes to the lowest. Another learned potential relaxed 96 more starts. DFT relaxed 3 of the proposed structures.", "known_errors": ["Against 9 binding energies of H, O and small molecules on Ru, Rh and Ir, derived from measurements, the mean absolute error was 0.33 eV (29% of the mean size) in rev-vdW-DF2, 0.49 (43%) in r²SCAN+rVV10, 0.33 (29%) in optB88-vdW and 0.29 (25%) in RPBE. In rev-vdW-DF2, all of them were too strong. RPBE's error is mostly that of NH₃ and two alkanes, which it binds too weakly or not at all. In rev-vdW-DF2, 7 differences between them of over 0.2 eV (0.61 on average) were 25% off, and 100% had the right sign. So rev-vdW-DF2 missed our pass mark (0.2 eV and 25%, with differences under 50% off and 85% right in sign). Trends between faces are barely tested. No measured case had a halogen, a precursor or a large ligand, or was on Mo or a compound.", "In all 26 whole reactions that were checked against tabulated enthalpies (of metal halides, carbonyls and RuO₄), all four methods put the way from the gaseous precursor to the film too far uphill, by a mean 1.6 to 1.9 eV a molecule (47% to 57% of the mean size). Their spread doesn't show this error, and how it's shared among the steps is unknown.", "A random 75 early fragments were searched again, about three times as hard and from another seed. In rev-vdW-DF2 that found a state over 0.1 eV lower (3% of a mean formation energy) in 6 of them, by at most 0.8 eV. The larger ones among them had had about 50 to 65 starts on PET-MAD, where later ones have 112."], "formation_energy_eV": {"reaction": "Ru(solid) + CH4(g) → Ru(CH2)* + H2(g)", "rev-vdW-DF2": 1.95, "r²SCAN+rVV10": 1.95, "optB88-vdW": 1.9, "RPBE": 2.24, "range": "0.34 eV, 17% of their mean size (0.05 eV without RPBE)", "signs": "agree"}, "in_rev-vdW-DF2": {"bonded": "Ru to 3 Ru; C to 1 Ru", "bonds_to_the_slab_Å": {"Ru1–Ru(s)": [2.37, 2.38, 2.56], "C2–Ru(s)": [2.08]}, "own_bonds_Å": {"Ru1–C2": 2.01, "C2–H3": 1.1, "C2–H4": 1.1}, "bader_charge_e": -0.18, "bader_charges_e": {"Ru1": 0.17, "C2": -0.4, "H3": 0.03, "H4": 0.03}, "work_function_eV": {"clean": 5.3, "with_it": 4.8}, "d_band_centre_of_the_bonded_atoms_when_clean_eV": -1.46, "largest_move_of_a_slab_atom_Å": 0.15, "wavenumbers_cm-1": "99 112 150 202 390 565 595 639 790 1295 2895 2971", "poses_and_their_eV_above_it_on_the_structures_mesh": [["Ru to 3 Ru; C to 1 Ru", 0.0], ["Ru to 3 Ru; C to 2 Ru; H to 1 Ru", 0.05]], "structure_Å": "Ru1 0.00 0.00 1.82; C2 -0.01 1.98 2.17; H3 -0.93 2.34 2.66; H4 0.90 2.35 2.68; Ru(s) -1.47 -0.63 0.07; Ru(s) 1.47 -0.62 0.06; Ru(s) 0.01 1.89 0.09"}, "run_times": ["a search for a fragment's poses with the learned potential PET-MAD (68 atoms): 95 s on 16 vCPUs (AMD EPYC).", "relaxations with a learned potential, and not DFT (68 atoms): 11 s on one shared H100.", "rev-vdW-DF2 relaxation of a slab, 4 runs (64 to 68 atoms): 29 to 159 s each on 16 vCPUs (AMD EPYC).", "rev-vdW-DF2 single point on a slab, with a search for lower electronic states, 4 runs (64 to 68 atoms): 16 to 690 s each on 16 vCPUs (AMD EPYC, Intel Xeon).", "r²SCAN+rVV10 single point on a slab, with a search for lower electronic states, 2 runs (64 to 68 atoms): 130 to 282 s each on 16 vCPUs (AMD EPYC).", "optB88-vdW single point on a slab, with a search for lower electronic states, 2 runs (64 to 68 atoms): 32 to 116 s each on 16 vCPUs (AMD EPYC, Intel Xeon).", "RPBE single point on a slab, with a search for lower electronic states, 2 runs (64 to 68 atoms): 24 to 44 s each on 16 vCPUs (AMD EPYC).", "rev-vdW-DF2 force constants of an adsorbate by finite differences in the DFT code (68 atoms): 905 s on 16 vCPUs (Intel Xeon)."]}